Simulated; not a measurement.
{"formula": "Mo6Co6C", "space_group": "Fd-3m", "property": "vacancy", "of": {"defect": "C vacancy", "charge": 0}, "method": {"name": "r²SCAN supercell, relaxed in a fixed cell", "program": "dft", "known_error": "In 25 pure metals the vacancy's energy was 0.3 eV from the measured one on average and up to 1.1 eV off; no alloy or metallic compound was checked, and of magnetic compounds only two oxides, whose O vacancies were 0.3 and 0.9 eV too high."}, "notes": ["It is in a ferromagnetic supercell of 104 atoms that repeats every 10.9 Å.", "In the compound the chemical potential of C is at most its element's, and wherever it is lower, the vacancy costs less by as much.", "The remaining notes are on the crystal's structure and ground state.", "r²SCAN puts the magnetic metals Cr, Fe and Co too low in energy beside many of their compounds, so one that has been made can seem unstable, most of all where that element is among its competing phases.", "r²SCAN can give a metal moments that are too large, or that the real one lacks, and can choose the wrong order."], "structure": {"origin_choice": 2, "cell": {"a": 10.887}, "sites": [["Mo", "48f", 0.429, 0.125, 0.125], ["Co", "16c", 0, 0, 0], ["Co", "32e", 0.2051, 0.2051, 0.2051], ["C", "8b", 0.375, 0.375, 0.375]], "relaxed_in": "r²SCAN", "starting_structure": "a calculated one from the Materials Project"}, "values": {"formation_energy_with_its_atom_put_in_its_element_eV": 2.31, "the_same_with_no_atom_moved_eV": 2.43, "element_as": "graphite (space group P6_3/mmc)", "change_of_net_moment_muB": 0.9}, "ground_state": {"method": "r²SCAN", "program": "dft", "energy_above_hull_meV_per_atom": 33, "magnetic_order": "ferromagnetic"}, "notes_on_the_results": {"notes": ["Relaxing moves the nearest atoms: 6 Mo by 0.07 Å inwards.", "A learned potential (PET-OMat) gave DFT its first guess, and found no other low minimum by pushing the atoms around this vacancy."]}, "run_times": {"this_property": ["The learned potential PET-OMat, relaxations of a supercell with a vacancy (103 atoms, 1 defect position): 32 s on 16 vCPUs (AMD EPYC).", "r²SCAN relaxation in a fixed cell, 2 runs (3×3×3 k-mesh, spin-polarised): 1.8 min (104 atoms, 4 steps) and 2.3 min (103 atoms, 6 steps) on 16 vCPUs (AMD EPYC).", "r²SCAN single point, 3 runs (spin-polarised): from 26 s (26 atoms, 432 k-points) to 3.9 min (103 atoms, 108 k-points) on 16 vCPUs (AMD EPYC), summing to 5.9 min.", "r²SCAN single point (26 atoms, 108 k-points, spin-polarised): 23 s on 4 vCPUs (AMD EPYC).", "Together these used 2.8 vCPU-hours.", "Its runs, timed or not, include those on the perfect crystal, but not any shared ones behind its element's energy."]}}